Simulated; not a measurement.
{"formula": "WPdPt2", "space_group": "P4/mmm", "property": "Bader charges", "method": {"name": "r²SCAN, with Bader's analysis of the density", "program": "our DFT code", "known_error": "In our tests on over 100 crystals, our DFT code's and VASP's mean charges of an element differed by 0.01 e in the median, and by about 0.3 e at most, in perchlorates, where our DFT code's match a calculation with all the electrons."}, "notes": ["A Bader charge is not an oxidation state: in a salt it's usually smaller, and in an alloy it also counts how the atoms share the space.", "Our own script averages the atoms' charges, and gives any maximum of the density on a bond between two like atoms of a non-metal or metalloid to those atoms.", "Electrons between the atoms, as in an electride, count as an atom's unless the density has a maximum there.", "The values leave out spin–orbit coupling."], "values": {"mean_charges_e": {"W": 1.07, "Pd": 0.0, "Pt": -0.54}, "mean_basin_volumes_Å3": {"W": 12.7, "Pd": 14.9, "Pt": 16.6}}, "structure": {"cell": {"a": 2.777, "c": 7.897}, "sites": [["W", "1a", 0, 0, 0], ["Pd", "1b", 0, 0, 0.5], ["Pt", "2h", 0.5, 0.5, 0.2391]], "relaxed_in": "r²SCAN", "starting_structure": "a calculated one from the Alexandria database"}, "ground_state": {"method": "r²SCAN", "program": "our DFT code", "energy_above_hull_meV_per_atom": 24, "magnetic_order": "none"}, "run_times": {"this_property": ["Our DFT code, r²SCAN single point with Bader charges (4 atoms, 3,468 k-points): 25 s on 4 vCPUs (Intel Xeon)."]}}